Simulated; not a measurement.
{"formula": "Ca12As6N", "space_group": "R-3", "property": "electric field gradients and quadrupole couplings", "method": {"name": "r²SCAN+rVV10", "program": "dft", "known_error": "These runs use the DFT code's usual PAW data, as the ground state did."}, "notes": ["The gradients are for atoms at rest. Vzz is the tensor's principal value of largest size. A coupling is the size of eQVzz/h, for the isotope's tabulated quadrupole moment Q (Stone, IAEA, INDC(NDS)-0833, 2021). A site's number counts its element's sites in the structure's order.", "The gradients are those of the magnetic state, whose order, uneven filling of the orbitals or slight distortion can give a site a gradient or an asymmetry that the structure's symmetry forbids. Where it makes a site's atoms differ, the largest is given. An NQR line leaves out the hyperfine field of that order, which would split it."], "caution": "Some of these results are doubtful; see the notes after them.", "values": {"sites": {"Ca1": {"Vzz_1e21_V_per_m2": 1.6, "asymmetry": 0.81, "isotope": "43Ca", "quadrupole_coupling_size_MHz": 1.58, "highest_NQR_line_MHz": 0.315}, "Ca2": {"Vzz_1e21_V_per_m2": -3.24, "asymmetry": 0.15, "isotope": "43Ca", "quadrupole_coupling_size_MHz": 3.19, "highest_NQR_line_MHz": 0.683}, "As": {"Vzz_1e21_V_per_m2": -4.68, "asymmetry": 0.43, "Vzz_axis": "towards a neighbouring Ca", "isotope": "75As", "quadrupole_coupling_size_MHz": 35.2, "highest_NQR_line_MHz": 18.1}, "N": {"Vzz_1e21_V_per_m2": 1.19, "asymmetry": 0.0, "isotope": "14N", "quadrupole_coupling_size_MHz": 0.588, "highest_NQR_line_MHz": 0.441}}}, "structure": {"cell": {"a": 12.463, "c": 11.945}, "sites": [["Ca", "18f", 0.0373, 0.2198, 0.4022], ["Ca", "18f", 0.0461, 0.1919, 0.893], ["As", "18f", 0.0544, 0.268, 0.6565], ["N", "3a", 0, 0, 0]], "relaxed_in": "r²SCAN+rVV10", "starting_structure": "a calculated one from the Alexandria database"}, "ground_state": {"method": "r²SCAN+rVV10", "program": "dft", "energy_above_hull_meV_per_atom": 111, "magnetic_order": "ferromagnetic", "kind_of_order_is_decided_in_this_method": false}, "notes_on_the_results": {"notes": ["By Löwdin's projections in the DFT code, As's p orbital along the axis of Vzz holds 1.46 electrons, and the two across it 1.43 each on average. These counts move charge from anions to cations, so they compare only between sites with like neighbours, and to about 0.03 electron. In our tests an imbalance of under 0.2 electron followed the gradient poorly.", "At Ca1, Ca2 and N, a coarser mesh of k-points may change the gradient by up to a quarter, or by 0.04 × 10²¹ V/m² where it is small.", "Where the asymmetry is near 1, Vzz's sign and axis say little.", "The remaining notes are on the crystal's structure and ground state.", "The magnetic order is undecided, since the lowest states are too close to rank with confidence. DFT often gives a metal weak moments that the real one lacks, so this one's may not be real."]}, "run_times": {"this_property": ["r²SCAN+rVV10 single point with electric field gradients (19 atoms, 325 k-points, spin-polarised): 57 s on 16 vCPUs (Intel Xeon).", "r²SCAN+rVV10 single point with electric field gradients on a coarser k-mesh as a check (19 atoms, 160 k-points, spin-polarised): 2.1 min on 16 vCPUs (Intel Xeon).", "r²SCAN+rVV10 single point, 2 runs (19 atoms, 160 k-points, spin-polarised): 99 s to 2.2 min each on 16 vCPUs (Intel Xeon).", "Together these used 1.8 vCPU-hours."]}}